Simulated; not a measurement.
{"material": "amorphous SiO₂/largely crystalline HfO₂ with an oxide layer of 75% Zr and 25% Ga", "family": "dipole layers between amorphous silica and largely crystalline hafnia", "design": {"dopant": "Ga", "codopant": "Zr", "share": 75}, "added_cations_1e14_per_cm2": {"Ga": 1.81, "Zr": 5.44}, "method": "Learned potentials made this structure. NEP89 quenched the two films, and PET-MAD relaxed them, and then, with every mass set to 25 u, melted the middle of the stack at 5000 K, held it at 3200 K for 4.5 ps, cooled it to 1400 K in 9 ps and then to 100 K, and relaxed it. r²SCAN at 500 eV (PAW, Γ point, dipole correction) then relaxed it for up to 12 steps, towards 0.12 eV/Å. Atoms tagged 0 stayed where the potentials put them, and those tagged 2 moved as one body. The undoped stacks' and crystalline oxides' values were calculated beforehand in the DFT code, with the same PAW files. A threshold shift is the vacuum step of a blank, which is the same stack with a layer of HfO₂, less this stack's.", "check_against_measurements": "This method missed its check: for six elements, differences between mean shifts were 0.32 V off, where 0.25 was allowed and predicting no change gives 0.44. That supports a large change's direction, and not its size. The other quantities are unchecked. No measured shift was compared for Ga. No measured shift was compared for Zr.", "limits": "There is no silicon channel, gate metal or fixed charge, and the layer was put at the interface by hand. The potentials have no explicit long-range electrostatics. PET-MAD's energies favour large dipoles more than r²SCAN's do, so it probably exaggerates differences between layers. The slab's free faces can set its gap. The melt's height is fixed by an assumed volume for each oxide, which the added thickness mostly repeats.", "note": "This is one small glass. Its step scatters from glass to glass by 0.6 to 1.2 V, depending on the layer, so only the mean of many is a prediction. A state's shares are as the DFT code divides it among the atoms, and another division would give other shares.", "zero_of_the_shifts": "The blank only adds HfO₂ to HfO₂, which should shift nothing, yet its vacuum step lies 0.26 ± 0.05 V from that of the stack with no layer, for an unknown cause. So the zero of these shifts is unsure by about that much, and those from the blank were mostly more negative than the measured ones. This layer's mean shift is negative from the blank and positive from the stack with no layer, so the calculation doesn't show which way it moves a threshold.", "threshold_shift_of_all_cells_V": {"mean": -0.152, "standard_error": 0.068, "cells": 128, "mean_from_the_stack_with_no_layer": 0.113}, "r2SCAN": {"vacuum_step_hafnia_less_silica_eV": -2.123, "slab_gap_eV": 3.929, "highest_filled_state_shares": {"O": 0.95, "Si": 0.02, "Hf": 0.02, "Zr": 0.01, "Ga": 0.01}, "lowest_empty_state_shares": {"O": 0.39, "Si": 0.0, "Hf": 0.6, "Zr": 0.01, "Ga": 0.0}, "threshold_shift_V": 0.63, "largest_force_left_eV_per_angstrom": 0.115, "dopants": {"Ga": {"effective_coordination_number": 3.81, "oxygen_bond_angstrom": 1.856, "share_of_its_oxygens_on_Si": 0.75, "share_of_its_oxygens_on_Hf": 0.5}, "Zr": {"effective_coordination_number": 5.32, "oxygen_bond_angstrom": 2.105, "share_of_its_oxygens_on_Si": 0.15, "share_of_its_oxygens_on_Hf": 0.81}}, "Si_O_Si_bridges": 40, "oxygens_on_one_Si": 16, "O_O_bonds": 0}, "HSE06_on_that_structure": {"vacuum_step_hafnia_less_silica_eV": -2.288, "slab_gap_eV": 4.982}, "structure_from_the_learned_potentials": {"cell_angstrom": [10.5, 10.5, 29.0], "elements": "O Si Si O O Si Si O O Si O O Si O O O O O Si O O O O O O O O O Si O O Si O O O Si Si O O O Si O O O Si O O Si O O Si Si Si O Si O O O O Si O O Si Si Si O Si Si O O O O Hf Hf O Hf Hf O O O Hf Hf O O O O O O O O O O Hf O O O Hf Hf Hf O O O O O O Hf O Hf O O O O O O O O O Hf Hf Hf O O O Hf O O O Hf O O Hf Hf Hf O O Hf O O Hf O O Hf O Hf Zr O O O O Zr O Ga O O O O O O Ga Zr O O Zr O Zr O Zr", "tags": "10001011111010010011000010101010111011110000100001011100011010100010011012111211221212221212222112122111222112121122222121111112121121222211112211111111111111111111111", "positions_angstrom": [[10.219, 0.07, 9.984], [2.773, 7.508, 6.115], [5.548, 6.995, 6.919], [3.584, 1.217, 7.86], [2.803, 0.439, 10.264], [3.217, 6.475, 8.626], [9.991, 5.677, 10.67], [9.888, 4.361, 11.586], [5.04, 9.946, 9.551], [6.363, 9.819, 10.51], [7.512, 2.558, 9.374], [2.497, 7.604, 7.715], [2.414, 10.412, 11.757], [8.548, 8.969, 5.957], [0.393, 4.509, 6.694], [4.997, 7.265, 17.557], [6.854, 7.806, 7.431], [10.115, 5.268, 9.057], [4.083, 0.768, 9.337], [7.972, 7.795, 13.315], [9.142, 8.653, 8.528], [6.147, 5.694, 6.158], [2.276, 0.732, 5.728], [8.913, 0.657, 7.495], [0.784, 6.417, 11.357], [10.33, 0.14, 5.35], [1.035, 0.687, 12.124], [8.212, 4.478, 7.401], [10.05, 0.424, 11.568], [4.796, 1.503, 5.578], [9.122, 1.747, 11.862], [2.027, 4.667, 6.648], [3.043, 6.815, 10.182], [9.344, 9.794, 12.457], [4.917, 2.054, 9.853], [0.05, 9.358, 8.948], [5.965, 3.208, 9.45], [6.685, 8.296, 10.958], [6.232, 0.229, 11.84], [8.587, 1.529, 18.933], [6.69, 4.342, 6.858], [7.545, 0.778, 5.234], [4.416, 7.71, 5.963], [2.776, 3.269, 6.238], [6.706, 0.7, 15.323], [5.593, 3.934, 8.001], [2.401, 5.958, 5.68], [9.656, 5.201, 7.51], [9.346, 6.672, 6.899], [7.196, 3.308, 12.648], [8.824, 0.057, 5.962], [4.729, 7.622, 15.94], [1.762, 7.58, 10.823], [0.899, 8.244, 9.662], [1.202, 10.078, 6.055], [2.55, 5.073, 8.136], [4.798, 6.534, 8.28], [8.706, 6.653, 10.891], [5.796, 4.242, 10.682], [6.364, 1.635, 5.991], [2.996, 4.061, 15.903], [6.475, 1.238, 7.573], [7.523, 7.223, 11.852], [3.366, 1.736, 6.345], [7.773, 1.135, 8.557], [0.888, 9.844, 7.646], [6.054, 4.459, 12.286], [8.456, 7.984, 7.223], [6.737, 3.186, 5.746], [6.632, 5.964, 12.36], [7.574, 10.465, 9.639], [1.851, 8.677, 5.462], [4.581, 3.194, 19.631], [4.64, 2.064, 23.34], [6.414, 9.665, 20.149], [7.989, 3.199, 19.735], [9.825, 0.242, 18.107], [2.889, 0.916, 23.764], [0.443, 2.855, 14.346], [5.218, 1.042, 14.865], [2.887, 9.982, 22.237], [6.392, 9.98, 22.235], [2.844, 1.904, 19.856], [4.639, 3.317, 21.758], [6.512, 7.158, 19.524], [6.392, 8.607, 23.705], [9.89, 8.606, 23.716], [8.15, 8.569, 21.754], [4.132, 9.082, 15.832], [2.887, 6.168, 23.765], [8.06, 9.595, 18.159], [4.64, 0.592, 21.949], [9.887, 4.726, 22.241], [8.139, 5.845, 21.945], [6.39, 0.915, 23.763], [7.039, 1.303, 16.768], [8.166, 8.331, 19.655], [4.639, 7.315, 23.337], [9.4, 3.478, 13.225], [1.131, 8.569, 21.754], [8.142, 3.319, 21.756], [4.562, 4.675, 18.196], [1.217, 9.588, 17.967], [6.161, 5.046, 16.061], [1.138, 0.596, 21.948], [2.886, 4.728, 22.243], [4.638, 5.842, 21.95], [4.72, 8.35, 19.543], [9.592, 7.78, 15.2], [6.391, 3.357, 23.711], [10.208, 4.326, 16.436], [8.142, 0.596, 21.945], [2.841, 9.648, 20.046], [9.856, 7.149, 19.478], [1.138, 3.317, 21.761], [2.885, 8.608, 23.705], [6.389, 6.167, 23.764], [8.142, 2.062, 23.339], [6.389, 4.729, 22.24], [6.417, 5.608, 18.057], [4.64, 8.567, 21.754], [0.784, 1.822, 18.194], [2.895, 4.422, 20.193], [6.396, 0.596, 18.503], [6.325, 4.51, 20.059], [9.994, 9.726, 19.992], [9.928, 4.207, 19.952], [8.141, 7.315, 23.336], [8.615, 4.963, 14.216], [9.885, 3.354, 23.715], [1.299, 3.231, 19.681], [3.417, 0.113, 14.838], [1.136, 7.316, 23.338], [4.613, 1.807, 18.118], [9.886, 6.163, 23.766], [9.89, 9.977, 22.239], [9.889, 0.912, 23.766], [1.137, 5.843, 21.95], [2.971, 0.598, 18.329], [6.304, 2.002, 19.938], [8.04, 4.366, 18.158], [8.777, 9.464, 14.341], [2.889, 3.357, 23.716], [1.138, 2.062, 23.343], [2.938, 5.793, 17.646], [2.98, 7.16, 19.293], [7.075, 9.605, 15.312], [1.069, 6.957, 17.45], [1.489, 4.436, 18.085], [1.288, 3.05, 16.119], [3.454, 0.314, 12.884], [4.559, 4.778, 15.105], [4.684, 9.87, 18.279], [5.889, 7.285, 14.918], [9.894, 10.217, 16.106], [2.486, 1.177, 16.32], [2.226, 8.774, 11.794], [7.885, 1.145, 14.2], [7.326, 1.477, 12.431], [7.74, 6.46, 15.088], [1.765, 9.313, 14.716], [3.561, 6.454, 15.711], [1.186, 8.242, 19.538], [8.157, 6.597, 17.16], [9.831, 5.463, 17.916], [4.847, 4.362, 13.357], [0.717, 8.584, 16.085]]}, "structure_after_r2SCAN": {"cell_angstrom": [10.5, 10.5, 29.0], "elements": "O Si Si O O Si Si O O Si O O Si O O O O O Si O O O O O O O O O Si O O Si O O O Si Si O O O Si O O O Si O O Si O O Si Si Si O Si O O O O Si O O Si Si Si O Si Si O O O O Hf Hf O Hf Hf O O O Hf Hf O O O O O O O O O O Hf O O O Hf Hf Hf O O O O O O Hf O Hf O O O O O O O O O Hf Hf Hf O O O Hf O O O Hf O O Hf Hf Hf O O Hf O O Hf O O Hf O Hf Zr O O O O Zr O Ga O O O O O O Ga Zr O O Zr O Zr O Zr", "tags": "10001011111010010011000010101010111011110000100001011100011010100010011012111211221212221212222112122111222112121122222121111112121121222211112211111111111111111111111", "positions_angstrom": [[10.247, 0.107, 9.927], [2.773, 7.508, 6.115], [5.548, 6.995, 6.919], [3.584, 1.217, 7.86], [2.803, 0.425, 10.212], [3.217, 6.475, 8.626], [10.007, 5.636, 10.663], [9.953, 4.296, 11.549], [5.047, 9.925, 9.528], [6.368, 9.775, 10.482], [7.525, 2.555, 9.369], [2.497, 7.604, 7.715], [2.432, 10.408, 11.705], [8.548, 8.969, 5.957], [0.393, 4.509, 6.694], [5.044, 7.059, 17.412], [6.854, 7.806, 7.431], [10.115, 5.268, 9.057], [4.101, 0.757, 9.319], [8.042, 7.738, 13.228], [9.142, 8.653, 8.528], [6.147, 5.694, 6.158], [2.276, 0.732, 5.728], [8.913, 0.657, 7.495], [0.76, 6.425, 11.375], [10.33, 0.14, 5.35], [1.062, 0.688, 12.082], [8.212, 4.478, 7.401], [10.09, 0.411, 11.508], [4.796, 1.503, 5.578], [9.126, 1.704, 11.766], [2.027, 4.667, 6.648], [3.023, 6.79, 10.184], [9.42, 9.74, 12.362], [4.945, 2.031, 9.859], [0.05, 9.358, 8.948], [5.974, 3.194, 9.423], [6.683, 8.241, 10.908], [6.26, 0.151, 11.838], [8.7, 1.252, 18.837], [6.69, 4.342, 6.858], [7.545, 0.778, 5.234], [4.416, 7.71, 5.963], [2.776, 3.269, 6.238], [6.833, 0.666, 15.213], [5.593, 3.934, 8.001], [2.401, 5.958, 5.68], [9.656, 5.201, 7.51], [9.346, 6.672, 6.899], [7.209, 3.259, 12.555], [8.824, 0.057, 5.962], [4.793, 7.499, 15.815], [1.751, 7.569, 10.82], [0.886, 8.237, 9.665], [1.202, 10.078, 6.055], [2.55, 5.073, 8.136], [4.798, 6.534, 8.28], [8.685, 6.565, 10.849], [5.817, 4.272, 10.611], [6.364, 1.635, 5.991], [3.05, 3.945, 15.77], [6.475, 1.238, 7.573], [7.521, 7.166, 11.795], [3.366, 1.736, 6.345], [7.773, 1.135, 8.557], [0.888, 9.844, 7.646], [6.078, 4.412, 12.207], [8.456, 7.984, 7.223], [6.737, 3.186, 5.746], [6.65, 5.916, 12.372], [7.574, 10.46, 9.634], [1.851, 8.677, 5.462], [4.683, 2.938, 19.424], [4.752, 1.744, 23.143], [6.556, 9.385, 19.961], [8.092, 2.951, 19.534], [9.943, 0.018, 17.945], [3.001, 0.595, 23.567], [0.506, 2.696, 14.215], [5.33, 0.981, 14.778], [2.999, 9.661, 22.04], [6.504, 9.659, 22.038], [2.928, 1.646, 19.621], [4.751, 2.996, 21.561], [6.609, 6.895, 19.342], [6.504, 8.287, 23.508], [10.002, 8.286, 23.519], [8.262, 8.248, 21.556], [4.197, 8.967, 15.747], [2.999, 5.848, 23.568], [8.179, 9.353, 17.95], [4.752, 0.272, 21.752], [9.999, 4.406, 22.044], [8.251, 5.524, 21.748], [6.502, 0.594, 23.566], [7.192, 1.204, 16.68], [8.271, 8.065, 19.431], [4.751, 6.994, 23.14], [9.438, 3.364, 13.15], [1.243, 8.248, 21.556], [8.254, 2.998, 21.559], [4.646, 4.456, 18.021], [1.341, 9.386, 17.782], [6.22, 4.91, 15.869], [1.25, 0.275, 21.751], [2.998, 4.407, 22.046], [4.75, 5.521, 21.753], [4.818, 8.083, 19.369], [9.679, 7.659, 15.075], [6.503, 3.036, 23.514], [10.292, 4.171, 16.253], [8.253, 0.275, 21.748], [2.95, 9.38, 19.861], [9.972, 6.89, 19.301], [1.25, 2.997, 21.564], [2.997, 8.287, 23.508], [6.501, 5.846, 23.567], [8.253, 1.742, 23.142], [6.501, 4.408, 22.043], [6.502, 5.367, 17.876], [4.752, 8.246, 21.556], [0.813, 1.639, 17.991], [3.002, 4.138, 20.01], [6.529, 0.348, 18.348], [6.421, 4.241, 19.865], [10.101, 9.45, 19.797], [10.015, 3.954, 19.775], [8.253, 6.994, 23.139], [8.694, 4.865, 14.129], [9.997, 3.034, 23.518], [1.388, 2.989, 19.479], [3.543, 0.013, 14.711], [1.248, 6.995, 23.14], [4.741, 1.56, 17.922], [9.998, 5.842, 23.568], [10.002, 9.656, 22.042], [10.001, 0.591, 23.569], [1.249, 5.523, 21.752], [3.11, 0.34, 18.135], [6.407, 1.748, 19.763], [8.127, 4.13, 17.956], [8.878, 9.379, 14.237], [3.001, 3.037, 23.519], [1.25, 1.741, 23.146], [3.021, 5.588, 17.442], [3.075, 6.898, 19.144], [7.176, 9.572, 15.171], [1.188, 6.782, 17.283], [1.567, 4.241, 17.926], [1.353, 2.875, 15.967], [3.511, 0.334, 12.785], [4.6, 4.646, 14.955], [4.818, 9.631, 18.146], [5.993, 7.232, 14.832], [10.039, 10.067, 15.941], [2.597, 1.034, 16.178], [2.246, 8.775, 11.761], [7.995, 1.159, 14.109], [7.343, 1.431, 12.359], [7.824, 6.375, 14.954], [1.895, 9.201, 14.545], [3.63, 6.337, 15.532], [1.299, 7.986, 19.332], [8.235, 6.423, 17.043], [9.902, 5.245, 17.764], [4.826, 4.265, 13.21], [0.863, 8.409, 15.888]]}, "run_times": ["melt and quench of 2 cells with the learned potential PET-MAD, 64 runs (167 atoms): 3,161 to 8,061 s each on 4 vCPUs (AMD EPYC).", "r²SCAN relaxation, 128 runs (167 atoms): 102 to 1,540 s each on 16 vCPUs (AMD EPYC, Intel Xeon).", "HSE06 single point, 4 runs (167 atoms): 429 to 644 s each on 16 vCPUs (AMD EPYC)."]}